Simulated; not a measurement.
{"formula": "Nb", "space_group": "Im-3m", "property": "relaxed structure and ground state", "method": {"name": "revPBE+D3", "program": "dft", "in_general": "The crystal is relaxed with density functional theory in a plane-wave PAW code, using revPBE+D3, with spin. That is revPBE, a GGA functional, with the D3(BJ) correction for dispersion forces. DFT starts from a learned potential's guess (PET-MAD or PET-OMat) where that lies near the starting structure, and from the starting structure too where the guess goes far. A few collinear magnetic orders are tried wherever a moment survives, and the relaxation keeps the starting symmetry unless such an order lowers it. All this is at 0 K, for perfectly ordered crystals, without zero-point energy, spin–orbit coupling or a Hubbard U."}, "structure": {"cell": {"a": 3.241}, "sites": [["Nb", "2a", 0, 0, 0]], "relaxed_in": "revPBE+D3", "starting_structure": "a measured one from the Crystallography Open Database", "before_relaxation": {"space_group": "Im-3m", "cell": {"a": 3.306}, "sites": [["Nb", "2a", 0, 0, 0]]}}, "values": {"volume_Å3_per_atom": 17.01, "density_g_per_cm3": 9.07, "formation_energy_eV_per_atom": 0.0, "band_gap_eV": 0.0, "magnetic_order": "none"}, "measured": ["Measured at an unlisted temperature: a = 3.300 Å (Wyckoff, Crystal Structures, volume 1, 1963; COD 9008546). The relaxed volume is 5.3% smaller.", "The calculation began from the structure of COD 1539041 (Roberge, Journal of the Less-Common Metals 40, 161, 1975)."], "notes_on_the_results": {"notes": ["Relaxed Nb: space group Im-3m, 1 atom in the primitive cell, 17.01 Å³ per atom, 9.07 g/cm³", "Neighbours: Nb has 14 Nb (8 at 2.81 and 6 at 3.24 Å).", "Formation energy: 0.000 eV per atom, from bcc Nb (space group Im-3m).", "Magnetism: no moments. No lower state came from starting with parallel or opposed spins.", "Band gap (revPBE+D3): none, so it is a metal. The density of states at the Fermi level, averaged over about 0.1 eV, is 1.40 per eV per atom."]}, "run_times": {"this_calculation": ["revPBE+D3 single point, 7 runs: from 1 s (1 atom, 8×8×8 k-mesh, spin-polarised) to 3 s (2 atoms, 2,048 k-points, spin-polarised, light settings) on 4 vCPUs (AMD EPYC), summing to 11 s.", "revPBE+D3 relaxation, 2 runs (1 atom): 3 s (17×17×17 k-mesh, 6 steps) and 11 s (24×24×24 k-mesh, 4 steps) on 4 vCPUs (AMD EPYC).", "revPBE+D3 single point with band energies (1 atom, 14×14×14 k-mesh, bands at 376 k-points): 3 s on 4 vCPUs (AMD EPYC).", "s-dftd3, D3 dispersion energies at several volumes (1 atom): 1 s on 4 vCPUs (AMD EPYC).", "Together these used 1.9 vCPU-minutes."]}}